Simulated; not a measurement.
{"subject": "A step of wet etching: the Si–Si bond of SiH(SiH₃)(OH)–SiH₃, attacked in water by HF₂⁻ with NH₄⁺, with 3 further water molecules", "context": "The cluster is a free molecule that stands for one site of silicon, with no lattice to hold it. The etchant is met in buffered HF. Clusters and etchants are crossed systematically, so this needn't be a workable etch, and one step's rate isn't a film's etch rate.", "cluster_smiles": "O[SiH:1]([SiH3])[SiH3:2]", "etchant_smiles": "[F-:3].F.[NH4+]", "numbered_atoms": "1 is the centre, 2 leaves it, and 3 or an atom like it attacks. Protons on N, O, S and halogens are free to move, so the names are of the starting forms.", "total_charge": 0, "method": {"search": "A learned potential (OrbMol-v2), with a correction for the solvent that we fitted to DFT, searched at random for the complexes, intermediates and saddles, with protons passing directly or by way of the other molecules. It kept only paths on which the named etchant breaks the named bond, though a water may bind the centre too, and which leave the cluster's other bonds whole. So an attack by another of the molecules, on another bond or on a capping group may be faster. Most of that search ran on a quicker network that we taught to copy the potential, which then refined the lowest. All structures are closed shells, so no path by way of radicals, or of the solid's own electrons and holes, was searched.", "structures_and_vibrations": "B3LYP-D4 in PySCF, in a C-PCM continuum of water with SMD's radii (but at least 2 Å for metals), then converged the lowest candidates, followed each saddle downhill to both its ends by relaxations in short steps, and gave the vibrations, by differences of its forces. Its basis is def2-SVP on H to F, and def2-TZVP on heavier atoms without the main groups' f functions, with diffuse functions on N, chalcogens and halogens. Every structure, vibration and energy here is from DFT or beyond. ", "energies": "Final energies are single points by PySCF, in the def2-TZVPD basis with density fitting, in SMD's continuum of water at 25 °C, with SMD18's radii for Br and I and at least 2 Å for each metal. Elements past Kr have def2's scalar-relativistic core potentials, and there is no other relativity, no spin–orbit coupling and no counterpoise correction. The second continuum is C-PCM, with 1.2 times the van der Waals radii (1.32 Å for H, and at least 2.4 Å for metals) and no surface tensions. The values in a vacuum are on the same structures. There most ions with two or more negative charges don't bind their last electrons, which only the basis holds in. CCSD(T) is a composite estimate of its basis limit in a vacuum, with ωB97M-V's solvation energy added: Hartree–Fock in quadruple zeta, MP2's correlation extrapolated from triple and quadruple zeta (both by PySCF), and Psi4's DLPNO-CCSD(T) less its local MP2 in triple zeta, with its normal cut-offs, but for a tight one on pairs and looser ones on triples. The bases are jun-cc-pV(n+d)Z for H, B to F and Al to Cl, cc-pwCVnZ for the d block, and aug-cc-pwCVnZ less its highest diffuse shell for the heavier p block, with core potentials from Cu on. The d block's outer cores and the heavier p block's d shells are correlated, and other cores are frozen. On 14 small reactions of ours, the local approximation was 0.014 eV (0.6% of their mean size) from canonical CCSD(T) on average, and at most 0.04 eV (3%), and bound every complex a little too weakly.", "charges_and_bond_orders": "Charges, Wiberg's bond orders (both in intrinsic atomic orbitals) and frontier levels are ωB97M-V's in SMD. Atoms are numbered by their lines in that point's own structure, and angles are in degrees.", "free_energies": "A free energy adds to each method's energy the zero-point and thermal terms of a rigid rotor and harmonic oscillator, with Grimme's free-rotor entropy for soft modes, at 1 mol/L. Each state is the lowest arrangement that was found for it, with no symmetry number or entropy of conformers, so values are for one bond. Changes of conformer and of hydrogen bonds, the moves of protons away from an intermediate's centre or within the reactants' and products' complexes, and a metal's uptake of water are all taken to be fast.", "barriers_and_rates": "The barrier is the largest rise in free energy along the path, from the separate reactants, their complex, or any intermediate that is reached before that rise's top. B3LYP-D4, with estimated thermal terms, judges which minima off the path are so reached. But where such a minimum seemed deep enough to raise the barrier, and its way in lay within about 30 kJ/mol of that top, ωB97M-V at 25 °C settles it for all methods. Every method's barrier is along the path that is lowest by ωB97M-V, which needn't be its own lowest. Rates are Eyring's, with no tunnelling or recrossing. The continuum is that of pure water at 25 °C at every temperature, which is a rough stand-in for a hot or concentrated bath, and its own entropy is counted in the energy. Bringing molecules together costs a gas's entropy here, so a barrier from the separate reactants probably grows too fast with temperature, by roughly 15 kJ/mol in 100 K, and these rates give no reliable activation energy."}, "known_errors": "These calculations missed their check against measurements, in every method. On 31 measured rates of molecules in water, ωB97M-V's barriers are 13 kJ/mol (17%) off on average, which is over a hundredfold in rate. It orders 49 of 53 clearly different pairs of molecules' rates rightly, but its differences are about as far off as the measured ones are large. Against 19 etch rates of Si, Ge and their compounds, each taken as one site's barrier, it's 27 kJ/mol (30%) off, and orders only 16 of 21 clear pairs rightly, so it doesn't predict selectivities. Its 22 activation energies are 30 kJ/mol (51%) too low on average. No molecule tested an oxidation, fluoride's attack on Si, or any bond of Si or Ge but Si–O, and nothing tested HfO₂, ZrO₂, a low-k film or any III–V compound but AlN. For Si–Si and Si–H bonds, ωB97M-V's barriers are 4 kJ/mol (5%) off on average against five etch rates of silicon, in baths with no oxidant. In our own tests, three new searches in place of the one, with an earlier and less thorough way of following them up, moved 102 barriers by 4 kJ/mol (6%) on average, 13 of them by over 10, and by at most 26. Converging and vibrating the structures again in a triple-zeta basis on every atom moved 21 smaller cases' barriers by 1.2 kJ/mol (1.4%) on average, and by at most 4. The forces leave out the grid's response. Adding it, on a finer grid, moved 34 structures' free energies by 0.3 kJ/mol on average (0.4% of a typical barrier), and by at most 3.", "separate_reactants": {"about": "The zero of every level is the cluster alone at 1 mol/L, and the etchant together with its waters at 1 mol/L, each in the continuum. That leaves out the coming together of HF₂⁻ and NH₄⁺ from a dilute bath, whose free energy is +11 kJ/mol by ωB97M-V at 1 mol/L, from three waters round each.", "cluster": {"centre": "Si2", "centre's_charge": 0.7, "centre's_neighbours": [{"atoms": "Si2–Si4", "group": "SiH₃, which leaves", "length_ang": 2.355, "bond_order": 0.96, "charge": 0.35}, {"atoms": "Si2–O1", "group": "OH", "length_ang": 1.676, "bond_order": 0.74, "charge": -0.91, "hydrogen_bonds_accepted": 0, "angle_from_the_leaving_atom": 112}, {"atoms": "Si2–Si3", "group": "SiH₃", "length_ang": 2.355, "bond_order": 0.96, "charge": 0.35, "angle_from_the_leaving_atom": 110}, {"atoms": "Si2–H6", "group": "H", "length_ang": 1.486, "bond_order": 0.93, "charge": -0.14, "angle_from_the_leaving_atom": 109}], "highest_filled_eV": -9.28, "lowest_empty_eV": 0.769}, "etchant_with_its_waters": {"molecules": "HF₂⁻ + NH₄⁺ + 3 H₂O", "highest_filled_eV": -11.541}}, "mechanism": "associative: the centre takes a new group, and the bond breaks afterwards", "lowest_path_found": [{"point": "the reactants' complex", "molecules": "Si₃H₈O + HF₂⁻ + NH₄⁺ + 3 H₂O", "free_energy_at_25_C_kJ_per_mol": {"ωB97M-V": 23.1, "PBE0-D3(BJ)": 16.1, "r²SCAN-D4": 17.6, "LC-ωPBE-D3(BJ)": 21.1, "ωB97M-V in C-PCM": 22.4}, "energy_without_thermal_terms_by_ωB97M-V_kJ_per_mol": -33.4, "centre": "Si2", "centre's_charge": 0.69, "centre's_neighbours": [{"atoms": "Si2–Si4", "group": "SiH₃, which leaves", "length_ang": 2.355, "bond_order": 0.96, "charge": 0.34}, {"atoms": "Si2–O1", "group": "OH", "length_ang": 1.666, "bond_order": 0.75, "charge": -0.91, "hydrogen_bonds_accepted": 1, "angle_from_the_leaving_atom": 111}, {"atoms": "Si2–Si3", "group": "SiH₃", "length_ang": 2.349, "bond_order": 0.98, "charge": 0.37, "angle_from_the_leaving_atom": 110}, {"atoms": "Si2–H12", "group": "H", "length_ang": 1.492, "bond_order": 0.91, "charge": -0.15, "angle_from_the_leaving_atom": 109}]}, {"point": "saddle 1", "what": "Between the two ends of its descents, Si2–F6 forms, H19 moves from O10 to F5 and H29 moves from F6 to O10.", "unstable_mode_per_cm": "121i", "that_mode_mostly_changes": ["Si2–F6", "O10–H19", "F5–H19", "F6–H29"], "free_energy_at_25_C_kJ_per_mol": {"ωB97M-V": 57.6, "PBE0-D3(BJ)": 61.2, "r²SCAN-D4": 55.1, "LC-ωPBE-D3(BJ)": 61.1, "ωB97M-V in C-PCM": 60.1}, "energy_without_thermal_terms_by_ωB97M-V_kJ_per_mol": 0.3, "centre": "Si2", "centre's_charge": 0.73, "centre's_neighbours": [{"atoms": "Si2–Si4", "group": "SiH₃, which leaves", "length_ang": 2.345, "bond_order": 0.95, "charge": 0.36}, {"atoms": "Si2–O1", "group": "OH", "length_ang": 1.7, "bond_order": 0.69, "charge": -0.87, "hydrogen_bonds_accepted": 1, "angle_from_the_leaving_atom": 116}, {"atoms": "Si2–Si3", "group": "SiH₃", "length_ang": 2.342, "bond_order": 0.96, "charge": 0.37, "angle_from_the_leaving_atom": 116}, {"atoms": "Si2–F6", "group": "F", "length_ang": 2.248, "bond_order": 0.15, "charge": -0.69, "hydrogen_bonds_accepted": 1, "angle_from_the_leaving_atom": 79}, {"atoms": "Si2–H12", "group": "H", "length_ang": 1.516, "bond_order": 0.85, "charge": -0.23, "angle_from_the_leaving_atom": 104}], "other_changing_bonds": [{"atoms": "F5–H19", "length_ang": 1.155, "bond_order": 0.4}, {"atoms": "F6–H29", "length_ang": 1.433, "bond_order": 0.2}, {"atoms": "O10–H19", "length_ang": 1.193, "bond_order": 0.44}, {"atoms": "O10–H29", "length_ang": 1.032, "bond_order": 0.64}]}, {"point": "intermediate 1", "what": "an adduct", "molecules": "Si₃H₈OF⁻ + HF + NH₄⁺ + 3 H₂O", "free_energy_at_25_C_kJ_per_mol": {"ωB97M-V": 36.1, "PBE0-D3(BJ)": 39.4, "r²SCAN-D4": 40.0, "LC-ωPBE-D3(BJ)": 37.2, "ωB97M-V in C-PCM": 37.8}, "energy_without_thermal_terms_by_ωB97M-V_kJ_per_mol": -21.2, "centre": "Si2", "centre's_charge": 0.72, "centre's_neighbours": [{"atoms": "Si2–Si4", "group": "SiH₃, which leaves", "length_ang": 2.352, "bond_order": 0.96, "charge": 0.34}, {"atoms": "Si2–O1", "group": "OH", "length_ang": 1.889, "bond_order": 0.44, "charge": -0.81, "hydrogen_bonds_accepted": 2, "angle_from_the_leaving_atom": 94}, {"atoms": "Si2–Si3", "group": "SiH₃", "length_ang": 2.352, "bond_order": 0.96, "charge": 0.35, "angle_from_the_leaving_atom": 119}, {"atoms": "Si2–F5", "group": "F", "length_ang": 1.844, "bond_order": 0.36, "charge": -0.65, "hydrogen_bonds_accepted": 1, "angle_from_the_leaving_atom": 88}, {"atoms": "Si2–H12", "group": "H", "length_ang": 1.484, "bond_order": 0.91, "charge": -0.17, "angle_from_the_leaving_atom": 120}], "imaginary_modes_counted_as_real_per_cm": ["9i"]}, {"point": "saddle 2", "what": "Between the two ends of its descents, Si2–Si4 breaks, H11 moves from O1 to Si4, H26 moves from O9 to O1 and H28 moves from F6 to O9.", "unstable_mode_per_cm": "60i", "that_mode_mostly_changes": ["Si2–Si4", "Si4–H11"], "free_energy_at_25_C_kJ_per_mol": {"ωB97M-V": 76.1, "PBE0-D3(BJ)": 82.8, "r²SCAN-D4": 78.5, "LC-ωPBE-D3(BJ)": 97.2, "ωB97M-V in C-PCM": 77.7}, "energy_without_thermal_terms_by_ωB97M-V_kJ_per_mol": 23.0, "centre": "Si2", "centre's_charge": 1.25, "centre's_neighbours": [{"atoms": "Si2–Si4", "group": "SiH₃, which leaves", "length_ang": 3.577, "bond_order": 0.1, "charge": -0.27}, {"atoms": "Si2–O1", "group": "OH", "length_ang": 1.665, "bond_order": 0.7, "charge": -0.88, "hydrogen_bonds_accepted": 2, "angle_from_the_leaving_atom": 66}, {"atoms": "Si2–Si3", "group": "SiH₃", "length_ang": 2.346, "bond_order": 0.94, "charge": 0.33, "angle_from_the_leaving_atom": 75}, {"atoms": "Si2–F5", "group": "F", "length_ang": 1.639, "bond_order": 0.6, "charge": -0.59, "hydrogen_bonds_accepted": 0, "angle_from_the_leaving_atom": 167}, {"atoms": "Si2–H12", "group": "H", "length_ang": 1.481, "bond_order": 0.87, "charge": -0.18, "angle_from_the_leaving_atom": 85}], "other_changing_bonds": [{"atoms": "Si4–H11", "length_ang": 2.341, "bond_order": 0.15}, {"atoms": "F6–H28", "length_ang": 1.047, "bond_order": 0.51}, {"atoms": "O9–H28", "length_ang": 1.344, "bond_order": 0.31}]}, {"point": "the products' complex", "molecules": "Si₂H₅OF₂⁻ + SiH₄ + NH₄⁺ + 3 H₂O", "free_energy_at_25_C_kJ_per_mol": {"ωB97M-V": -104.3, "PBE0-D3(BJ)": -72.6, "r²SCAN-D4": -89.0, "LC-ωPBE-D3(BJ)": -84.5, "ωB97M-V in C-PCM": -101.4}, "energy_without_thermal_terms_by_ωB97M-V_kJ_per_mol": -160.8, "centre": "Si2", "centre's_charge": 1.31, "centre's_neighbours": [{"atoms": "Si2–Si4", "group": "SiH₄, which leaves", "length_ang": 4.525, "bond_order": 0, "charge": 0.58}, {"atoms": "Si2–O1", "group": "OH", "length_ang": 1.711, "bond_order": 0.65, "charge": -0.85, "hydrogen_bonds_accepted": 2}, {"atoms": "Si2–Si3", "group": "SiH₃", "length_ang": 2.355, "bond_order": 0.91, "charge": 0.28}, {"atoms": "Si2–F5", "group": "F", "length_ang": 1.777, "bond_order": 0.41, "charge": -0.63, "hydrogen_bonds_accepted": 1}, {"atoms": "Si2–F6", "group": "F", "length_ang": 1.746, "bond_order": 0.46, "charge": -0.67, "hydrogen_bonds_accepted": 0}, {"atoms": "Si2–H12", "group": "H", "length_ang": 1.485, "bond_order": 0.86, "charge": -0.22}]}], "barrier": {"at_25_C_kJ_per_mol": {"ωB97M-V": 76.1, "PBE0-D3(BJ)": 82.8, "r²SCAN-D4": 78.5, "LC-ωPBE-D3(BJ)": 97.2, "ωB97M-V in C-PCM": 77.7}, "range_over_the_methods_kJ_per_mol": 21.1, "that_range_as_percent_of_ωB97M-V's_barrier": 28, "by_ωB97M-V_it_runs": "from the separate reactants to saddle 2", "its_parts_by_ωB97M-V_kJ_per_mol": {"energy_in_a_vacuum": 78.9, "the_continuum": -55.9, "zero_point_energy": 4.5, "thermal_enthalpy": 0.4, "minus_T_times_entropy": 48.2}, "the_same_rise_by_the_structures'_B3LYP-D4_kJ_per_mol": 94.1}, "rates": [{"celsius": 25, "barrier_by_ωB97M-V_kJ_per_mol": 76.1, "log10_of_the_rate_per_second_with_1_mol_per_L_of_etchant_with_its_parts_together": {"ωB97M-V": -0.5, "PBE0-D3(BJ)": -1.7, "r²SCAN-D4": -1.0, "LC-ωPBE-D3(BJ)": -4.2, "ωB97M-V in C-PCM": -0.8}}, {"celsius": 80, "barrier_by_ωB97M-V_kJ_per_mol": 85.5, "log10_of_the_rate_per_second_with_1_mol_per_L_of_etchant_with_its_parts_together": {"ωB97M-V": 0.2, "PBE0-D3(BJ)": -0.8, "r²SCAN-D4": -0.1, "LC-ωPBE-D3(BJ)": -2.9, "ωB97M-V in C-PCM": 0.0}}], "another_path": {"mechanism": "associative: the centre takes a new group, and the bond breaks afterwards", "points": ["the reactants' complex", "saddle 1", "intermediate 1", {"point": "saddle 3", "what": "Between the two ends of its descents, Si2–Si4 breaks.", "unstable_mode_per_cm": "52i", "that_mode_mostly_changes": ["Si2–Si4"], "free_energy_at_25_C_kJ_per_mol": {"ωB97M-V": 77.7, "PBE0-D3(BJ)": 82.8, "r²SCAN-D4": 81.2, "LC-ωPBE-D3(BJ)": 97.2, "ωB97M-V in C-PCM": 79.0}, "energy_without_thermal_terms_by_ωB97M-V_kJ_per_mol": 25.5, "centre": "Si2", "centre's_charge": 1.26, "centre's_neighbours": [{"atoms": "Si2–Si4", "group": "SiH₃, which leaves", "length_ang": 3.635, "bond_order": 0.08, "charge": -0.27}, {"atoms": "Si2–O1", "group": "OH", "length_ang": 1.657, "bond_order": 0.72, "charge": -0.9, "hydrogen_bonds_accepted": 1, "angle_from_the_leaving_atom": 65}, {"atoms": "Si2–Si3", "group": "SiH₃", "length_ang": 2.348, "bond_order": 0.94, "charge": 0.31, "angle_from_the_leaving_atom": 75}, {"atoms": "Si2–F5", "group": "F", "length_ang": 1.643, "bond_order": 0.59, "charge": -0.58, "hydrogen_bonds_accepted": 1, "angle_from_the_leaving_atom": 166}, {"atoms": "Si2–H12", "group": "H", "length_ang": 1.481, "bond_order": 0.87, "charge": -0.18, "angle_from_the_leaving_atom": 87}]}, {"point": "intermediate 2", "what": "an intermediate with the bond broken and a new group on the centre", "molecules": "Si₂H₅OF + SiH₃⁻ + HF + NH₄⁺ + 3 H₂O", "free_energy_at_25_C_kJ_per_mol": {"ωB97M-V": 63.2, "PBE0-D3(BJ)": 65.8, "r²SCAN-D4": 61.3, "LC-ωPBE-D3(BJ)": 82.7, "ωB97M-V in C-PCM": 63.4}, "energy_without_thermal_terms_by_ωB97M-V_kJ_per_mol": 11.9, "centre": "Si2", "centre's_charge": 1.25, "centre's_neighbours": [{"atoms": "Si2–Si4", "group": "SiH₃, which leaves", "length_ang": 4.087, "bond_order": 0, "charge": -0.2}, {"atoms": "Si2–O1", "group": "OH", "length_ang": 1.633, "bond_order": 0.82, "charge": -0.9, "hydrogen_bonds_accepted": 1, "angle_from_the_leaving_atom": 45}, {"atoms": "Si2–Si3", "group": "SiH₃", "length_ang": 2.352, "bond_order": 0.94, "charge": 0.32, "angle_from_the_leaving_atom": 72}, {"atoms": "Si2–F5", "group": "F", "length_ang": 1.65, "bond_order": 0.57, "charge": -0.59, "hydrogen_bonds_accepted": 1, "angle_from_the_leaving_atom": 103}, {"atoms": "Si2–H12", "group": "H", "length_ang": 1.479, "bond_order": 0.89, "charge": -0.18, "angle_from_the_leaving_atom": 148}]}, {"point": "saddle 4", "what": "Between the two ends of its descents, H11 moves from O1 to Si4, H26 moves from O9 to O1 and H28 moves from F6 to O9.", "unstable_mode_per_cm": "819i", "that_mode_mostly_changes": ["Si4–H11", "O1–H11"], "free_energy_at_25_C_kJ_per_mol": {"ωB97M-V": 64.4, "PBE0-D3(BJ)": 67.2, "r²SCAN-D4": 57.2, "LC-ωPBE-D3(BJ)": 80.4, "ωB97M-V in C-PCM": 63.4}, "energy_without_thermal_terms_by_ωB97M-V_kJ_per_mol": 18.9, "centre": "Si2", "centre's_charge": 1.26, "centre's_neighbours": [{"atoms": "Si2–Si4", "group": "SiH₃, which leaves", "length_ang": 4.032, "bond_order": 0, "charge": -0.08}, {"atoms": "Si2–O1", "group": "OH", "length_ang": 1.626, "bond_order": 0.84, "charge": -0.94, "hydrogen_bonds_accepted": 1, "angle_from_the_leaving_atom": 44}, {"atoms": "Si2–Si3", "group": "SiH₃", "length_ang": 2.355, "bond_order": 0.93, "charge": 0.3, "angle_from_the_leaving_atom": 71}, {"atoms": "Si2–F5", "group": "F", "length_ang": 1.648, "bond_order": 0.58, "charge": -0.61, "hydrogen_bonds_accepted": 0, "angle_from_the_leaving_atom": 110}, {"atoms": "Si2–H12", "group": "H", "length_ang": 1.48, "bond_order": 0.88, "charge": -0.19, "angle_from_the_leaving_atom": 143}], "other_changing_bonds": [{"atoms": "O1–H11", "length_ang": 1.16, "bond_order": 0.47}, {"atoms": "Si4–H11", "length_ang": 1.924, "bond_order": 0.45}, {"atoms": "F6–H28", "length_ang": 1.075, "bond_order": 0.47}, {"atoms": "O9–H28", "length_ang": 1.291, "bond_order": 0.35}]}, "the products' complex"], "barrier_at_25_C_kJ_per_mol": {"ωB97M-V": 77.7, "PBE0-D3(BJ)": 82.8, "r²SCAN-D4": 81.2, "LC-ωPBE-D3(BJ)": 97.2, "ωB97M-V in C-PCM": 79.0}}, "net_reaction": {"about": "That bond's reaction with the neutral reagent, between separate molecules in the continuum with no explicit water, each at 1 mol/L but for water, which is pure. Against eight measured equilibria, ωB97M-V's net reactions are 28 kJ/mol (109%) too favourable for the four in which HF replaces a borate's OH, and 6 (47%) off on average for the rest. Against the NBS tables (Wagman et al., J. Phys. Chem. Ref. Data 11, Suppl. 2, 1982), ωB97M-V in SMD hydrates a lone HF 14 kJ/mol (43%) too weakly, and a water 4 kJ/mol (16%) too strongly, which by itself makes the side with HF too high.", "smiles": "F + O[SiH]([SiH3])[SiH3] >> O[SiH](F)[SiH3] + [SiH4]", "free_energy_at_25_C_kJ_per_mol": {"ωB97M-V": -144.6, "PBE0-D3(BJ)": -120.4, "r²SCAN-D4": -137.8, "LC-ωPBE-D3(BJ)": -129.0, "CCSD(T)": -138.5, "ωB97M-V in C-PCM": -146.0}, "energy_without_thermal_terms_by_ωB97M-V_kJ_per_mol": -139.3}, "starts_in_the_search": 8977, "series": ["Si(SiH₃)–SiH₃, with H or OH on the centre, in which what changes is the number of OH groups on the centre", "SiH(SiH₃)(OH)–SiH₃ with each etchant"], "structures_ang": {"the separate cluster": ["O -0.884 -1.201 -1.616", "Si -0.354 0.138 -0.758", "Si -1.498 0.364 1.288", "Si 1.972 0.069 -0.392", "H -0.777 -2.074 -1.207", "H -0.682 1.289 -1.640", "H -1.045 1.600 1.982", "H -2.969 0.446 1.080", "H -1.213 -0.800 2.169", "H 2.719 -0.046 -1.674", "H 2.406 1.311 0.303", "H 2.326 -1.096 0.463"], "the reactants' complex": ["O 1.318 0.702 -0.037", "Si 1.029 1.970 1.004", "Si 0.895 3.906 -0.320", "Si -0.977 1.662 2.199", "F -2.534 -2.233 0.010", "F -1.306 -2.195 -1.943", "N -0.192 0.239 -2.360", "O 1.157 -3.130 -1.519", "O 1.505 -1.752 0.843", "O -0.853 -2.376 2.140", "H 1.397 -0.237 0.335", "H 2.151 2.112 1.978", "H 0.647 5.091 0.544", "H 2.152 4.127 -1.084", "H -0.227 3.786 -1.290", "H -2.092 1.376 1.257", "H -0.884 0.532 3.163", "H -1.309 2.896 2.962", "H -1.976 -2.216 -0.889", "H 0.385 0.451 -1.512", "H -0.896 0.973 -2.486", "H -0.665 -0.690 -2.236", "H 0.411 0.212 -3.188", "H 1.136 -4.094 -1.422", "H 0.224 -2.868 -1.709", "H 1.433 -2.295 0.020", "H 0.683 -1.963 1.350", "H -1.511 -2.301 1.414", "H -1.101 -1.689 2.778"], "saddle 1": ["O -1.816 -1.000 -1.136", "Si -2.500 -0.340 0.274", "Si -2.465 -1.723 2.165", "Si -2.045 1.928 0.656", "F 3.518 -0.497 1.226", "F -0.327 -0.411 0.845", "N 0.816 -0.467 -1.960", "O 1.673 2.248 -1.260", "O 2.636 -2.193 -0.626", "O 1.690 0.973 1.147", "H -2.459 -1.156 -1.843", "H -3.951 -0.342 -0.163", "H -1.893 -1.029 3.351", "H -3.824 -2.197 2.569", "H -1.649 -2.942 1.910", "H -3.258 2.792 0.543", "H -1.473 2.167 2.008", "H -1.065 2.436 -0.345", "H 2.628 0.238 1.191", "H -0.150 -0.648 -1.605", "H 1.492 -1.111 -1.489", "H 0.843 -0.630 -2.971", "H 1.087 0.514 -1.769", "H 2.481 2.632 -1.635", "H 1.003 2.949 -1.314", "H 3.373 -2.486 -1.183", "H 3.045 -1.613 0.063", "H 1.751 1.506 0.315", "H 0.838 0.401 1.038"], "intermediate 1": ["O 1.564 -1.231 0.786", "Si 1.213 0.195 -0.401", "Si 3.370 0.218 -1.337", "Si 0.697 1.722 1.313", "F 0.758 1.500 -1.621", "F 1.784 -3.421 -0.205", "N -2.468 -1.586 0.122", "O -1.782 1.975 -2.268", "O -0.655 -1.856 2.243", "O -3.231 1.095 -0.134", "H 2.309 -1.091 1.392", "H 0.154 -0.665 -0.983", "H 3.906 1.608 -1.408", "H 3.352 -0.305 -2.734", "H 4.359 -0.599 -0.577", "H 1.144 1.268 2.661", "H 1.328 3.047 1.059", "H -0.773 1.960 1.402", "H 1.705 -2.494 0.217", "H -1.827 -1.691 0.948", "H -2.765 -0.581 0.026", "H -3.292 -2.183 0.241", "H -1.968 -1.871 -0.727", "H -0.829 1.838 -2.050", "H -1.870 2.925 -2.437", "H -0.772 -1.191 2.938", "H 0.191 -1.613 1.787", "H -2.892 1.566 0.643", "H -2.711 1.461 -0.895"], "saddle 2": ["O -0.203 0.734 0.337", "Si -1.854 0.703 0.130", "Si -3.006 -0.361 1.876", "Si -0.803 2.395 3.102", "F -1.999 -0.227 -1.212", "F 0.777 0.130 -3.570", "N -0.055 -2.202 -2.227", "O 1.229 -1.708 0.210", "O 1.671 1.182 -1.618", "O 3.621 -0.552 -0.757", "H -0.067 1.231 1.209", "H -2.388 2.024 -0.273", "H -4.077 -1.235 1.319", "H -2.068 -1.206 2.656", "H -3.639 0.642 2.767", "H -1.076 1.694 4.426", "H 0.268 3.363 3.593", "H -1.980 3.360 3.130", "H 4.293 -0.228 -0.136", "H 0.226 -1.418 -2.847", "H 0.182 -3.099 -2.664", "H -1.066 -2.154 -2.067", "H 0.446 -2.098 -1.306", "H 2.120 -1.401 -0.063", "H 0.739 -0.878 0.389", "H 0.990 1.090 -0.906", "H 2.429 0.622 -1.318", "H 1.171 0.606 -2.724", "H 4.119 -1.009 -1.454"], "the products' complex": ["O -0.151 -1.759 -0.855", "Si -1.705 -1.046 -0.932", "Si -3.066 -1.172 0.986", "Si -0.009 3.106 -1.530", "F -1.001 0.432 -0.243", "F -2.369 -2.502 -1.631", "N 0.762 0.574 1.870", "O 0.893 -2.259 1.687", "O 3.097 1.158 0.393", "O 2.158 -0.452 -1.608", "H -0.131 -2.637 -1.267", "H -2.048 -0.280 -2.157", "H -3.845 -2.436 1.125", "H -2.246 -1.024 2.223", "H -4.056 -0.054 1.006", "H 0.545 1.996 -2.340", "H 0.452 3.006 -0.126", "H 0.478 4.392 -2.097", "H 1.904 0.122 -2.347", "H 0.827 -0.445 2.070", "H 1.667 0.888 1.453", "H 0.014 0.695 1.161", "H 0.547 1.102 2.720", "H 0.238 -2.776 2.180", "H 0.506 -2.151 0.787", "H 3.903 0.748 0.741", "H 2.806 0.568 -0.349", "H -1.489 3.098 -1.589", "H 1.317 -0.891 -1.333"], "saddle 3": ["O -0.264 2.128 -0.433", "Si -1.714 1.329 -0.373", "Si -1.863 -0.281 1.329", "Si -0.774 3.058 2.683", "F -1.733 0.546 -1.818", "F 1.926 -0.239 -3.148", "N -0.258 -1.886 -2.567", "O 0.503 -3.030 -0.135", "O 2.058 0.838 -1.030", "O 2.194 -1.081 0.912", "H -0.158 2.543 0.486", "H -2.865 2.259 -0.447", "H -0.514 -0.626 1.839", "H -2.695 0.243 2.441", "H -2.506 -1.519 0.807", "H -0.424 2.150 3.854", "H -0.105 4.327 3.200", "H -2.199 3.395 3.105", "H 1.824 -0.745 1.745", "H 0.557 -1.343 -2.916", "H 0.006 -2.359 -1.666", "H -0.540 -2.585 -3.262", "H -1.033 -1.233 -2.399", "H 1.000 -3.856 -0.240", "H 1.139 -2.396 0.270", "H 1.216 1.324 -0.837", "H 2.137 0.153 -0.319", "H 1.985 0.246 -2.210", "H 3.099 -1.358 1.130"], "intermediate 2": ["O -0.711 1.571 -0.263", "Si -2.312 1.251 -0.311", "Si -3.291 1.210 1.827", "Si 0.653 0.681 2.444", "F -2.528 -0.258 -0.942", "F 0.896 -0.421 -3.595", "N -0.408 -2.113 -1.775", "O 1.457 -2.244 0.305", "O 1.403 1.192 -1.920", "O 3.083 0.008 -0.114", "H -0.241 1.326 0.657", "H -2.951 2.146 -1.300", "H -4.771 1.150 1.687", "H -2.838 0.018 2.587", "H -2.931 2.443 2.573", "H 0.562 -0.822 2.695", "H 2.179 0.784 2.464", "H 0.388 1.157 3.861", "H 2.998 0.431 0.762", "H 0.048 -1.594 -2.550", "H -0.687 -3.046 -2.094", "H -1.241 -1.590 -1.473", "H 0.266 -2.192 -0.972", "H 1.057 -1.966 1.148", "H 2.109 -1.533 0.109", "H 0.590 1.357 -1.377", "H 2.057 0.797 -1.289", "H 1.127 0.303 -2.860", "H 4.037 -0.044 -0.286"], "saddle 4": ["O -0.302 1.859 -0.152", "Si -1.777 1.176 -0.132", "Si -2.243 -0.006 1.850", "Si 1.052 2.034 2.609", "F -2.905 2.377 -0.186", "F 1.405 -0.029 -3.505", "N -0.632 -1.798 -2.885", "O -0.447 -1.777 -0.121", "O 1.842 0.888 -1.368", "O 2.062 -0.924 0.674", "H 0.195 1.997 0.887", "H -2.016 0.433 -1.390", "H -3.148 -1.151 1.559", "H -1.024 -0.515 2.522", "H -2.953 0.888 2.808", "H 1.861 0.771 2.885", "H 2.102 3.072 2.950", "H 0.220 2.062 3.873", "H 2.020 -0.375 1.482", "H 0.112 -1.152 -3.224", "H -0.498 -2.728 -3.296", "H -1.551 -1.437 -3.164", "H -0.579 -1.854 -1.835", "H -0.701 -2.573 0.368", "H 0.449 -1.541 0.210", "H 1.007 1.297 -0.997", "H 2.058 0.178 -0.714", "H 1.607 0.383 -2.533", "H 2.783 -1.555 0.824"]}, "run_times": ["search by a learned potential (OrbMol-v2) plus a model of solvation (29 atoms): 731 s on 32 vCPUs (Intel Xeon).", "convergence of saddles, with the descents to their ends, by B3LYP-D4 in C-PCM water, in PySCF, 4 runs (29 atoms): 598 to 1,347 s each on 8 vCPUs (AMD EPYC, Intel Xeon).", "relaxation of the lowest candidates by B3LYP-D4 in C-PCM water, in PySCF, 4 runs (29 atoms): 427 to 766 s each on 8 vCPUs (AMD EPYC, Intel Xeon).", "vibrations by B3LYP-D4 in C-PCM water, in PySCF, 9 runs (17 to 29 atoms): 161 to 2,171 s each on 16 vCPUs (AMD EPYC, Intel Xeon).", "search by a learned potential (OrbMol-v2) plus a model of solvation, 2 runs (12 to 17 atoms): 17 to 483 s each on 16 vCPUs (AMD EPYC).", "relaxation of the lowest candidates by B3LYP-D4 in C-PCM water, in PySCF, 5 runs (2 to 17 atoms): 12 to 150 s each on 4 vCPUs (AMD EPYC).", "vibrations by B3LYP-D4 in C-PCM water, in PySCF, 4 runs (2 to 12 atoms): 7 to 205 s each on 4 vCPUs (AMD EPYC).", "search by a learned potential (OrbMol-v2) plus a model of solvation, 3 runs (2 to 9 atoms): 11 to 238 s each on 4 vCPUs (AMD EPYC).", "def2-TZVPD single points in PySCF, in four functionals in SMD water, and in ωB97M-V also in C-PCM and a vacuum, 13 runs (2 to 29 atoms): 11 to 1,014 s each on 4 vCPUs (AMD EPYC)."]}